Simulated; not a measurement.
{"formula": "Sc8Ga2Si", "space_group": "C2/m", "property": "a calculation that gave no result", "of": {"calculation": "magnetocrystalline anisotropy", "settings": {"functional": "r2SCAN", "self-consistent": false}}, "method": {"name": "magnetocrystalline anisotropy, for the crystal as relaxed in r²SCAN", "program": "dft"}, "caution": "The crystal's structure or ground state is in some doubt; see the notes after the results.", "structure": {"cell": {"a": 17.555, "b": 4.61, "c": 6.091, "beta": 106.28}, "sites": [["Sc", "4i", 0.0912, 0, 0.4586], ["Sc", "4i", 0.1563, 0, 0.9896], ["Sc", "4i", 0.283, 0, 0.6771], ["Sc", "4i", 0.4751, 0, 0.2212], ["Ga", "4i", 0.3212, 0, 0.2554], ["Si", "2a", 0, 0, 0]], "relaxed_in": "r²SCAN", "starting_structure": "a calculated one from the Alexandria database"}, "ground_state": {"method": "r²SCAN", "program": "dft", "energy_above_hull_meV_per_atom": 88, "magnetic_order": "ferromagnetic", "kind_of_order_is_decided_in_this_method": false}, "notes_on_the_results": {"notes": ["The anisotropy is not settled, since the spins' response to spin–orbit coupling could not be solved.", "The remaining notes are on the crystal's structure and ground state.", "The magnetic order is undecided, since the lowest states are too close to rank with confidence. DFT often gives a metal weak moments that the real one lacks, so this one's may not be real."]}, "run_times": {"this_calculation": ["r²SCAN single point with force-theorem magnetic anisotropy, stopped by an error (11 atoms, 196 k-points, spin-polarised): 54 s on 16 vCPUs (Intel Xeon)."]}}